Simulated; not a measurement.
{"material": "amorphous Hf₀.₅Nb₀.₅O₁.₃₇N₀.₅₉ on GaN", "family": "amorphous insulators on GaN and silicon carbide", "design": {"channel": "GaN", "host": "Nb", "guest": "Hf", "share": 0.5, "nitrogen": 0.3}, "what": "band alignment of amorphous Hf₀.₅Nb₀.₅O₁.₃₇N₀.₅₉ on GaN(0001)", "method": "The line-up is the mean of 10 stacks in r²SCAN, and the insulator's edges are the median of 6 vibrating cells in dielectric-dependent PBE0. All were quenched with the learned potential PET-MAD. The channel's edges are HSE06's, with spin–orbit coupling. The code is our DFT code, but for the channel's lattice and spin–orbit shift and the permittivity, which are VASP's. The interfaces are abrupt, with no interlayer. A stack has a gap if r²SCAN gives it over 0.3 eV at its one k-point. The others are averaged in, and the barriers are unsound if they are the majority. The optical permittivity is from r²SCAN in VASP.", "check_against_measurements": {"summary": "Barriers for holes were compared with 18 photoemission values from three groups, mostly of simple oxides on GaN. A change of insulator within one group's values was 0.63 eV off, against 1.03 eV for predicting no change, but among the metal oxides alone it was hardly better than predicting no change. Barriers for electrons failed the same check (1.6 eV off, no better than no change), and oxynitrides, the interface's own dipole and the other properties are unchecked.", "properties": {"barrier for holes": {"bar": "missed, with an error in a change of 0.63 eV, where 0.5 was allowed and predicting no change gives 1.03", "least_change_taken_as_resolved": "0.65 eV"}}, "failed": {"barrier for electrons": "an error in a change of 1.63 eV, against a bar of 0.50 and 1.60 for predicting no change"}}, "known_limit": "Against 12 measured cases on GaN and SiC, ten of this method's conduction edges were within about 0.8 eV, as often high as low. MgO's was about 3 eV too low, and that of an oxide of Al and Ti 1.5 eV too high. So a change in the barrier for electrons between insulators was no better than predicting none.", "caveats": ["By our own rule, a cell is partly crystallised if its cations' strongest Bragg peak is over half a perfect crystal's. Glassy ones have 0.15 to 0.4 of it, and some lie between.", "The hybrid's gaps of these glasses can miss those of real films by about 2 eV either way. Silica's is 9.9 eV against a measured 8.9 (Afanas'ev and Stesmans, 2000), and MgO's barriers on GaN are 2.3 eV for holes and 0.1 for electrons, against a measured 1.2 and 2.8 (Supardan and colleagues, 2019)."], "against_photoemission": "This very pair wasn't compared. In the check's HfO₂ on GaN, the barrier for holes is 0.31 eV above the median of 2 series of measurements (whose values span 1.3 eV). Nitrogen moves the valence edge, and this design may miss by another amount.", "percent_of_stacks_with_a_gap": 100.0, "channel_gap_ev": 3.154, "values": {"electron_barrier_ev": 0.369, "hole_barrier_ev": 0.13, "insulator_gap_ev": 3.653}, "standard_errors_of_sampling": {"electron_barrier_ev": 0.117, "hole_barrier_ev": 0.091, "insulator_gap_ev": 0.14}, "partly_crystallised_but_counted_with_the_rest": {"stacks": "0 of 10", "cells_of_the_glass": "0 of 6"}, "definitions": "The barrier for holes is the channel's valence edge less the insulator's, and that for electrons is the insulator's conduction edge less the channel's. By our own rule, the glass's valence edge passes over one filled level for every 20 anions, which in oxides usually puts it 0.2 to 0.7 eV under the highest, and with nitrogen can put it further. Its conduction edge passes over up to as many empty levels that are spread over fewer than ten atoms.", "run_times": ["r²SCAN and HSE06 on the channel's crystal in our DFT code (4 atoms): 11 s on 16 vCPUs (Intel Xeon).", "melt, quench and vibrations of the glass with PET-MAD, 6 runs (101 atoms): 1,695 to 5,231 s each on 4 vCPUs (AMD EPYC).", "r²SCAN relaxation of the glass in our DFT code, 6 runs (101 atoms): 303 to 1,516 s each on 16 vCPUs (Intel Xeon).", "levels of the glass in our DFT code, once with HSE06 and twice with dielectric-dependent PBE0, 6 runs (101 atoms): 376 to 918 s each on 16 vCPUs (Intel Xeon).", "melt and quench of the insulator on the channel with PET-MAD, 10 runs (282 atoms): 659 to 2,137 s each on 16 vCPUs (AMD EPYC, Intel Xeon).", "r²SCAN relaxation of the stack in our DFT code, 10 runs (372 atoms): 440 to 1,296 s each on 16 vCPUs (Intel Xeon)."]}